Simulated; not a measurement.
{"formula": "MgP2", "space_group": "Pna2_1", "property": "effective masses", "method": {"name": "r²SCAN without spin–orbit coupling or phonons, as the bare bands' conductivity masses, averaged over each edge's carriers at 300 K", "program": "The DFT code and BoltzTraP2 26.3.1", "known_error": "In our tests against HSE06 with spin–orbit coupling, r²SCAN's mean masses were 8% off for the electrons of 12 semiconductors and 13% off for the holes of nine, which were mostly too light."}, "notes": ["A carrier's mass is the harmonic mean over directions.", "The distance to the next band is the least at one k-point, among the states within 0.1 eV of the edge.", "Coordinates of k are in the reciprocal axes of the conventional cell.", "The remaining notes are on the crystal's structure and ground state.", "The gap in r²SCAN is typically 20 to 30% too narrow, by our tests."], "structure": {"cell": {"a": 9.845, "b": 5.373, "c": 5.243}, "sites": [["Mg", "4a", 0.1481, 0.1017, 0], ["P", "4a", 0.0047, 0.7274, 0.1435], ["P", "4a", 0.122, 0.4465, 0.3429]], "relaxed_in": "r²SCAN", "starting_structure": "a calculated one from the Alexandria database"}, "values": {"electron_mass_mₑ": 0.63, "electron_masses_by_direction_mₑ": {"along c": 0.45, "along b": 0.74, "along a": 0.85}, "electron_density_of_states_mass_mₑ": 1.5, "effective_density_of_conduction_states_at_300_K_per_cm3": 4.5e+19, "conduction_bottom_at": "near k = (0.5, 0.08, 0.04)", "distance_to_the_next_conduction_band_eV": 0.0, "hole_mass_mₑ": 1.1, "hole_masses_by_direction_mₑ": {"along b": 0.77, "along c": 1.2, "along a": 1.4}, "hole_density_of_states_mass_mₑ": 1.6, "effective_density_of_valence_states_at_300_K_per_cm3": 4.9e+19, "valence_top_at": "near k = (0, 0, 0.17)", "distance_to_the_next_valence_band_eV": 0.15}, "ground_state": {"method": "r²SCAN", "program": "dft", "energy_above_hull_meV_per_atom": 63, "magnetic_order": "none"}, "run_times": {"this_property": ["r²SCAN single point with band energies, 2 runs (12 atoms, 36 k-points): 12 s (bands at 1 k-point) and 14 s (bands at 50 k-points) on 4 vCPUs.", "r²SCAN single point with band energies, 5 runs (12 atoms, 36 k-points): from 11 s (bands at 253 k-points) to 14 s (bands at 320 k-points) on 16 vCPUs (AMD EPYC), summing to 62 s.", "BoltzTraP2, band interpolation and Boltzmann transport (12 atoms, 5 bands, 756 irreducible k-points): 21 s on 4 vCPUs (AMD EPYC).", "Together these used 20 vCPU-minutes."]}}